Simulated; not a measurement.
{"formula": "Ra2LuTaO6", "space_group": "Fm-3m", "property": "relaxed structure and formation energy", "method": {"name": "r²SCAN", "program": "dft", "known_error": "On oxides and halides in our tests, it missed measured formation enthalpies by 0.07 eV per atom and volumes by 1% on average."}, "notes": ["A learned potential took the relaxation's first steps, and DFT finished it. No distortion of lower symmetry was looked for, except any that an order of spins or orbitals brings, so the crystal may be unstable against one.", "The values with spin–orbit coupling rest on a further run, with no atom moved. All the others leave it out.", "The hull is built from a list of measured and predicted phases of these elements, in the same method. Most of those were relaxed by a learned potential and then loosely by DFT, which in a few left the potential's cell as it was.", "In our tests the cohesive energies of 22 transition metals missed by 0.4 eV per atom on average, and a compound carries its elements' errors in proportion.", "The formation energy is relative to bcc Ra, hcp Lu (ferromagnetic in r²SCAN, unlike the real metal; the moments lower that metal by about 25 meV per Lu atom), bcc Ta and O₂ molecules.", "Our list of phases has no other structure of this formula, so none was compared.", "Nearly all the compounds of Ra from which the hull is built are copies of like elements' compounds, so a missing competing phase is likelier than usual.", "Radium has no stable isotope, so this crystal is radioactive.", "In a wide-gap oxide of Ti, V, Nb, Ta, Mo or W, the gap in r²SCAN is typically 0 to 15% below the measured edge of absorption, by our tests.", "With spin–orbit coupling a gap in r²SCAN is usually too narrow, so it needn't be nearer the real one than the gap without."], "structure": {"cell": {"a": 8.469}, "sites": [["Ra", "8c", 0.25, 0.25, 0.25], ["Lu", "4a", 0, 0, 0], ["Ta", "4b", 0.5, 0.5, 0.5], ["O", "24e", 0.263, 0, 0]], "relaxed_in": "r²SCAN", "before_relaxation": {"source": "a guess, made by putting other elements into another crystal's structure, with its cell estimated from like compounds, by learned potentials and a fit to DFT's volumes", "space_group": "Fm-3m", "cell": {"a": 8.493}, "sites": [["Ra", "8c", 0.25, 0.25, 0.25], ["Lu", "4a", 0, 0, 0], ["Ta", "4b", 0.5, 0.5, 0.5], ["O", "24e", 0.2636, 0, 0]]}}, "values": {"formation_energy_eV_per_atom": -3.415, "energy_above_hull_meV_per_atom": 0, "cohesive_energy_eV_per_atom": 6.64, "band_gap_eV": 4.03, "gap_is_direct": true, "least_direct_gap_eV": 4.03, "density_g_per_cm3": 9.88, "volume_Å3_per_atom": 15.19, "magnetic_order": "none", "formation_energy_with_spin_orbit_eV_per_atom": -3.41, "band_gap_with_spin_orbit_eV": 3.84, "least_direct_gap_with_spin_orbit_eV": 3.84, "dimensions_of_bonding": 3, "is_polar": false, "nearest_neighbours_Å": {"Ta–O": 2.01, "Lu–O": 2.23, "Ra–O": 3.0}, "neighbours": {"Ra": "12 O at 3.00 Å [RaO₁₂ cuboctahedron]", "Lu": "6 O at 2.23 Å [LuO₆ octahedron]", "Ta": "6 O at 2.01 Å [TaO₆ octahedron]", "O": "1 Ta at 2.01 Å, 1 Lu at 2.23 Å and 4 Ra at 3.00 Å"}, "shortest_distances_of_other_pairs_Å": {"Ra–Lu": 3.67, "Ra–Ta": 3.67}, "lowest_mixture_of_other_formulas": [{"formula": "Ra4Ta2O9", "space_group": "P6_3/m", "share_of_atoms": 0.75, "formation_energy_eV_per_atom": -3.137, "structure_is_by_analogy": true}, {"formula": "Lu2O3", "space_group": "Ia-3", "share_of_atoms": 0.25, "formation_energy_eV_per_atom": -3.86, "structure_is_from": "the Materials Project"}], "energy_above_that_mixture_meV_per_atom": -96}, "notes_on_the_results": {"notes": ["Through its 12 O, Ra shares faces with 6 Ra, 4 Lu and 4 Ta, and corners with 12 Ra. Through its 6 O, Lu shares faces with 8 Ra, and corners with 6 Ta. Through its 6 O, Ta shares faces with 8 Ra, and corners with 6 Lu.", "The relaxed crystal is itself among the listed phases, one built by analogy with a form of Ba₂LuTaO₆.", "No moments survive from a start with parallel spins.", "The band gap is direct, at a point near k = (0.1, 0, 0). The conduction bands are as low at a point near k = (0.57, 0, 0), to within 0.01 eV. Here k is in the reciprocal axes of the conventional cell."]}, "run_times": {"relaxation_and_ground_state": ["The learned potential PET-MAD, first guess at the structure, which DFT may not use (10 atoms): 7 s on 4 vCPUs (AMD EPYC).", "r²SCAN single point, 3 runs (10 atoms): from 9 s (7×7×7 k-mesh) to 22 s (4×4×4 k-mesh, spin-polarised) on 4 vCPUs (Intel Xeon), summing to 40 s.", "r²SCAN relaxation (10 atoms, 4×4×4 k-mesh, 5 steps): 23 s on 4 vCPUs (Intel Xeon).", "r²SCAN single point with band energies, 3 runs (10 atoms, 4×4×4 k-mesh): from 8 s (bands at 5 k-points) to 15 s (bands at 33 k-points) on 4 vCPUs (Intel Xeon), summing to 32 s.", "r²SCAN+SOC single point with band energies (10 atoms, 4×4×4 k-mesh, bands at 10 k-points): 78 s on 4 vCPUs (Intel Xeon).", "r²SCAN+SOC single point with band energies (10 atoms, 4×4×4 k-mesh, with a search for the band edges over many further k-points): 38 s on 16 vCPUs (Intel Xeon).", "Together these used 22 vCPU-minutes."]}}